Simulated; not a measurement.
{"formula": "MgTiMoO6", "space_group": "P4_2nm", "property": "Bader charges", "method": {"name": "r²SCAN, with Bader's analysis of the density", "program": "our DFT code", "known_error": "In our tests on over 100 crystals, our DFT code's and VASP's mean charges of an element differed by 0.01 e in the median, and by about 0.3 e at most, in perchlorates, where our DFT code's match a calculation with all the electrons."}, "notes": ["A Bader charge is not an oxidation state: in a salt it's usually smaller, and in an alloy it also counts how the atoms share the space.", "Our own script averages the atoms' charges, and gives any maximum of the density on a bond between two like atoms of a non-metal or metalloid to those atoms.", "The remaining notes are on the crystal's structure and ground state.", "The gap in r²SCAN is typically 20 to 30% too narrow, by our tests."], "structure": {"cell": {"a": 4.651, "c": 8.913}, "sites": [["Mg", "2a", 0, 0, 0], ["Ti", "2a", 0, 0, 0.3303], ["Mo", "2a", 0, 0, 0.6665], ["O", "4c", 0.1876, 0.1876, 0.5017], ["O", "4c", 0.2017, 0.2017, 0.8175], ["O", "4c", 0.2065, 0.2065, 0.1747]], "relaxed_in": "r²SCAN", "starting_structure": "a calculated one from the Alexandria database"}, "values": {"mean_charges_e": {"Mg": 1.77, "Ti": 2.38, "Mo": 2.92, "O": -1.18}, "mean_basin_volumes_Å3": {"Mg": 4.6, "Ti": 6.8, "Mo": 8.4, "O": 12.8}}, "ground_state": {"method": "r²SCAN", "program": "our DFT code", "energy_above_hull_meV_per_atom": 78, "magnetic_order": "none"}, "run_times": {"this_property": ["Our DFT code, r²SCAN single point with Bader charges (18 atoms, 192 k-points): 26 s on 4 vCPUs (AMD EPYC)."]}}